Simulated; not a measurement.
{"formula": "Ta2NiSe5", "space_group": "Cmcm", "property": "Seebeck coefficient against doping and temperature", "of": {"carriers": "holes"}, "method": {"name": "Boltzmann equation at a constant relaxation time, on r²SCAN's bands with spin–orbit coupling and without rVV10", "program": "The DFT code and BoltzTraP2 26.3.1", "known_error": "In our tests on six undoped semimetals at 300 K, it had the wrong sign in four, and missed the measured coefficients by 9 to 177 μV/K. In later tests with the DFT code on ScAs and WSi₂, whose bands overlap by over 1 eV, it had the right signs, and missed their small coefficients by up to 7 μV/K. In our tests on 18 doped crystals with gaps under 1 eV in r²SCAN, it missed 76 measured coefficients by 24 μV/K in the median, and nine in ten by under 100. Our checks add no k-points between the lines that a note describes, so a value can occasionally be off by several times what they show, above all where many bands cross near an edge, as in a supercell. The valence and conduction bands come so close near the Fermi level that the interpolation may not follow them, which our checks wouldn't show. That can put the mean conductivities about 10% off, the first set's mean coefficients about 10% or 10 μV/K, whichever is more, and the other values perhaps further."}, "notes": ["Each mass is that of one parabolic band with as many holes and the same conductivity or Seebeck coefficient. Those are of the holes alone, and count the undoped crystal's own among them.", "While one sign of carrier conducts, the coefficient depends on how the relaxation time changes with energy, and not on its length. The second set of values has scattering in proportion to the density of states, which in doped crystals missed measurements by more, nearly always falling short, and sometimes had the wrong sign. Among undoped semimetals it had the measured sign in CoSi, NbP, NbAs, TaAs and ScAs, but on r²SCAN's bands not in Fe₂VAl.", "Doping only moves the Fermi level in the static crystal's bands, which is crude at 10²¹ per cm³. Phonon drag and polarons are left out, and whether the crystal can be so doped or so heated isn't calculated."], "caution": "Some of these results are doubtful; see the notes after them.", "values": {"net_doping_per_cm3": [1e+18, 1e+19, 1e+20, 1e+21], "seebeck_coefficient_microvolt_per_K": {"300 K": [-2, 0, 14, 26], "600 K": [-16, -15, -5, 28], "900 K": [-27, -26, -20, 19]}, "seebeck_coefficient_with_scattering_by_density_of_states_microvolt_per_K": {"300 K": [9, 10, 29, 43], "600 K": [14, 15, 27, 37], "900 K": [0, 0, 7, 19]}, "seebeck_coefficient_by_axis_microvolt_per_K": {"a": {"300 K": [-6, -4, 12, 26], "600 K": [-24, -23, -12, 25], "900 K": [-38, -37, -31, 10]}, "b": {"300 K": [-38, -39, -44, -16], "600 K": [-51, -52, -55, 8], "900 K": [-27, -27, -25, 78]}, "c": {"300 K": [43, 44, 52, 32], "600 K": [78, 78, 79, 54], "900 K": [95, 95, 95, 74]}}, "conductivity_over_relaxation_time_1e18_per_ohm_m_s": {"300 K": [19, 19, 20, 39], "600 K": [27, 27, 27, 37], "900 K": [34, 34, 34, 37]}, "conductivity_over_relaxation_time_by_axis_1e18_per_ohm_m_s": {"a": {"300 K": [51, 51, 51, 100], "600 K": [74, 74, 73, 96], "900 K": [92, 92, 90, 95]}, "b": {"300 K": [1.8, 1.8, 1.7, 0.67], "600 K": [1.7, 1.7, 1.6, 0.95], "900 K": [1.7, 1.7, 1.6, 1.5]}, "c": {"300 K": [5.4, 5.5, 5.8, 15], "600 K": [6.9, 7.0, 7.4, 14], "900 K": [8.1, 8.2, 8.6, 14]}}, "undoped_seebeck_coefficient_microvolt_per_K": {"300 K": -2, "600 K": -16, "900 K": -27}, "undoped_seebeck_coefficient_with_scattering_by_density_of_states_microvolt_per_K": {"300 K": 8, "600 K": 14, "900 K": 0}, "undoped_seebeck_coefficient_by_axis_microvolt_per_K": {"a": {"300 K": -6, "600 K": -24, "900 K": -38}, "b": {"300 K": -38, "600 K": -51, "900 K": -27}, "c": {"300 K": 43, "600 K": 78, "900 K": 95}}, "undoped_conductivity_over_relaxation_time_1e18_per_ohm_m_s": {"300 K": 19, "600 K": 27, "900 K": 34}, "undoped_conductivity_over_relaxation_time_by_axis_1e18_per_ohm_m_s": {"a": {"300 K": 51, "600 K": 74, "900 K": 92}, "b": {"300 K": 1.8, "600 K": 1.7, "900 K": 1.7}, "c": {"300 K": 5.4, "600 K": 6.9, "900 K": 8.1}}, "undoped_carriers_of_each_sign_per_cm3": {"300 K": 1.7e+20, "600 K": 3e+20, "900 K": 4.3e+20}, "fermi_level_below_the_valence_band_top_eV": {"300 K": [0.04, 0.05, 0.06, 0.18], "600 K": [0.05, 0.05, 0.06, 0.19], "900 K": [0.05, 0.05, 0.06, 0.19]}, "conductivity_mass_in_electron_masses": {"300 K": [0.47, 0.47, 0.49, 0.73], "600 K": [0.62, 0.62, 0.63, 0.81], "900 K": [0.75, 0.75, 0.76, 0.95]}, "seebeck_mass_in_electron_masses": {"300 K": [1.6, 1.6, 1.6, 0.92], "600 K": [1.3, 1.3, 1.3, 0.76], "900 K": [1.1, 1.1, 1.1, 0.75]}, "highest_power_factor_over_relaxation_time_1e10_W_per_m_K2_s": {"300 K": 5.2, "600 K": 3.7, "900 K": 1.3}, "doping_at_that_power_factor_per_cm3": {"300 K": 7e+20, "600 K": 8e+20, "900 K": 1e+21}, "seebeck_coefficient_at_that_power_factor_microvolt_per_K": {"300 K": 42, "600 K": 33, "900 K": 19}, "overlap_of_these_bands_eV": 0.08}, "structure": {"cell": {"a": 3.497, "b": 12.941, "c": 15.649}, "sites": [["Ni", "4c", 0, 0.2035, 0.25], ["Ta", "8f", 0, 0.2777, 0.611], ["Se", "4c", 0, 0.8265, 0.25], ["Se", "8f", 0, 0.0834, 0.1393], ["Se", "8f", 0, 0.3532, 0.0487]], "relaxed_in": "r²SCAN+rVV10", "starting_structure": "a calculated one from the Materials Project"}, "ground_state": {"method": "r²SCAN+rVV10", "program": "dft", "energy_above_hull_meV_per_atom": 0, "magnetic_order": "none"}, "notes_on_the_results": {"notes": ["The undoped crystal's own electrons and holes change the coefficient by 10 μV/K or more up to 10²⁰ per cm³ at 300 K, up to 10²¹ at 600 K and up to 10²¹ at 900 K, and the second set's often at heavier doping and lower temperature too. Those values, of which some even have their sign reversed, hang on the overlap, and on giving electrons and holes the same relaxation time. r²SCAN can close a real gap.", "The bands have an overlap of 0.08 eV, against an overlap of 0.11 eV without spin–orbit coupling. A narrow gap or an overlap can change much with the method, and these results with it.", "The sums count the calculated bands' states within 1.2 eV of the band edges, with BoltzTraP2's limit on the Fermi function's argument (fd._FD_XMAX) set to 60. For the second set, our script finds the mean squared velocity at each energy in bins of 0.005 meV, on up to eight randomly shifted k-meshes.", "BoltzTraP2 interpolated the bands from 602 k-points that symmetry leaves distinct, and misses further points near the edges by about 2 meV. The crystal's lattice planes lie up to 15.6 Å apart, so each k-point near a band edge was put on a line of 12 across the zone, at right angles to those planes. As a check, the sums were repeated with lines of half as many, and with a Fourier series that is smoother from one line to the next, and on a coarser mesh of the interpolated bands, each time with other random shifts. That changes the given tables of Seebeck coefficients and conductivities by 3% or less, with a coefficient's size taken as at least 86 μV/K and at most 500.", "If the real crystal has a gap, even HSE06 may leave it too narrow or closed, since the structure was relaxed without one, which can move the bonds that set it.", "The undoped values hang on the overlap, and the coefficient above all on the assumption that electrons and holes have the same relaxation time. At 300 and 600 K the two sets disagree even in its sign, so the bands alone don't settle it.", "The values without an axis are for grains of all orientations side by side. It can conduct under 5% as well along b as it does at best, so the coefficient there is of little use, and a few carriers of the other sign can set it.", "The highest power factor is sought among the dopings of 10¹⁷ to 10²¹ per cm³ that give the coefficient the carriers' own sign, and leave the Fermi level within 0.5 eV of the overlap. At 900 K it is still rising at one of those limits. At 300, 600 and 900 K its coefficient is under 100 μV/K in size, so the carriers' own conduction of heat would leave a poor thermoelectric.", "The remaining notes are on the crystal's structure and ground state.", "The ground state's bands, in r²SCAN+rVV10, touch or overlap only slightly, and that functional can close a real gap."]}, "run_times": {"this_property": ["r²SCAN single point (16 atoms, 40 k-points): 13 s on 4 vCPUs (AMD EPYC).", "r²SCAN single point (16 atoms, 324 k-points): 18 s on 16 vCPUs (AMD EPYC).", "r²SCAN single point with band energies, 4 runs (16 atoms, 160 k-points): from 12 s (bands at 42 k-points) to 46 s (bands at 430 k-points) on 16 vCPUs (AMD EPYC), summing to 1.7 min.", "r²SCAN+SOC single point with band energies, 5 runs (16 atoms, 160 k-points): from 76 s (bands at 48 k-points) to 2.6 min (bands at 124 k-points) on 16 vCPUs, summing to 8.8 min.", "r²SCAN+SOC single point with band energies, 2 runs (16 atoms, 160 k-points): 2.1 min (bands at 97 k-points) and 16 min (bands at 98 k-points) on 16 vCPUs (Intel Xeon).", "BoltzTraP2, band interpolation and Boltzmann transport, 4 runs (16 atoms, 14 bands): from 39 s to 63 s (both of those: 602 irreducible k-points) on 4 vCPUs (Intel Xeon), summing to 3.7 min.", "Together these used 8.1 vCPU-hours."]}}